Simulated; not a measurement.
{"formula": "Sr2BiFeO6", "space_group": "P2_1/c", "property": "magnetic ordering temperature, exchange couplings and magnons", "method": {"name": "r²SCAN linear response, with a classical Monte Carlo", "program": "The DFT code and UppASD 6.0.2", "known_error": "On insulators it came within a fifth of the measured ordering temperature for 10 of 16 in our first test, but within a quarter for only 3 of 11 in a second, where it gave 0.5 to 5 times the measured one."}, "notes": ["These values belong to the calculated collinear order, which may well not be the real one, and another order would have others.", "The spins are turned slightly, with all the electrons free to relax, and the energy is mapped on E = −Σ J e·e over pairs of unit vectors, so a positive J favours parallel spins.", "The response is on a k-mesh of 96 points, with 212 empty bands and a smearing of 0.05 eV.", "The response leaves out the U with which the crystal was relaxed.", "The model leaves out anisotropy, which can hold a collinear order against a small gain.", "The Curie–Weiss temperature is much rougher than an ordering temperature, and can have the wrong sign where couplings compete.", "A coupling's neighbours are the number of such pairs that an atom of its first site has, on average.", "With the same couplings, quantum spins S would have mean-field and Curie–Weiss temperatures (S + 1)/S times as large as these classical ones.", "For Cr, Mn, Fe and Ni, r²SCAN's couplings are about 1.1 to 1.7 times too strong (judging by Alaei et al., arXiv:2504.15764). Classical spins order too low, which partly hides that in the temperature.", "The values leave out spin–orbit coupling.", "The remaining notes are on the crystal's structure and ground state.", "In our tests on oxides, the gap in r²SCAN with a U missed measured ones by 0.5 eV on average, and was about as often too wide as too narrow.", "r²SCAN+U can choose the wrong magnetic order, or give one to a crystal that really has none."], "caution": "Some of these results are doubtful; see the notes after them.", "structure": {"cell": {"a": 5.726, "b": 5.735, "c": 9.886, "beta": 125.24}, "sites": [["Sr", "4e", 0.2567, 0.0287, 0.7507], ["Bi", "2a", 0, 0, 0], ["Fe", "2d", 0.5, 0, 0.5], ["O", "4e", 0.1898, 0.013, 0.2559], ["O", "4e", 0.2571, 0.7122, 0.0349], ["O", "4e", 0.3237, 0.2223, 0.0354]], "relaxed_in": "r²SCAN+U (U = 2.5 eV on Fe)", "starting_structure": "a calculated one from the Alexandria database"}, "values": {"neel_temperature_K": null, "mean_field_temperature_K": null, "curie_weiss_temperature_K": -462, "model_keeps_the_order": false, "magnon_bandwidth_meV": null, "mean_spins_with_what_they_induce_μB": {"Fe": 4.8}, "chief_couplings": [{"pair": "Fe–Fe", "distance_Å": 5.72, "neighbours": 12, "spins": "67% opposed", "J_meV": {"from": -14.8, "to": -10.7}}, {"pair": "Fe–Fe", "distance_Å": 8.07, "neighbours": 2, "spins": "parallel", "J_meV": 4.1}, {"pair": "Fe–Fe", "distance_Å": 8.1, "neighbours": 4, "spins": "parallel", "J_meV": 3.5}]}, "ground_state": {"method": "r²SCAN+U", "program": "dft", "energy_above_hull_meV_per_atom": 0, "magnetic_order": "antiferromagnetic"}, "notes_on_the_results": {"notes": ["In this calculation it is an insulator.", "All of one atom's couplings add up to: Fe +53.2 meV. In such a sum each counts as positive where it favours this order. The model fades them out between 7 and 14 Å, and each sum is of the faded ones, though the chief couplings are given whole. In the model, parallel spins lie 86 meV per spin above this order, with the structure held.", "Cooled in UppASD, the model ends in another collinear order, 11 meV per spin below this order. That gain is 29.6% of the cooled state's energy. In that state the Fe–Fe pairs at 5.72 Å that are parallel in this order have a mean cosine of −1.00, and the Fe–Fe pairs at 5.72 Å that are opposed in this order have a mean cosine of 0.00.", "In a classical Monte Carlo (UppASD) the cooled state orders at 184 K, against 292 K in mean field. Since that state isn't the collinear order that was calculated, neither of its temperatures is given as a value. Couplings from small turns may not hold so far from the calculated order, so they suggest only that turning some spins would lower it."]}, "run_times": {"this_property": ["r²SCAN single point (20 atoms, 60 k-points, spin-polarised, light settings): 9 s on 16 vCPUs (AMD EPYC).", "r²SCAN single point with exchange couplings (20 atoms, 96 k-points, spin-polarised): 4.2 min on 16 vCPUs (AMD EPYC).", "UppASD, classical Heisenberg Monte Carlo temperature scan with the model's ground state (2 spins and 80 couplings per cell, supercells of some thousands of spins): 36 s on 16 vCPUs (AMD EPYC).", "Together these used 79 vCPU-minutes."]}}